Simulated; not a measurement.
{"formula": "Zr2CrCoIr2Al2", "space_group": "P-4m2", "property": "Bader charges", "method": {"name": "r²SCAN, with Bader's analysis of the density", "program": "our DFT code", "known_error": "In our tests on over 100 crystals, our DFT code's and VASP's mean charges of an element differed by 0.01 e in the median, and by about 0.3 e at most, in perchlorates, where our DFT code's match a calculation with all the electrons."}, "notes": ["Sites are numbered by element in the order of the structure's list, and are given only where an element's atoms differ by 0.05 e or more.", "A Bader charge is not an oxidation state: in a salt it's usually smaller, and in an alloy it also counts how the atoms share the space.", "Our own script averages the atoms' charges, and gives any maximum of the density on a bond between two like atoms of a non-metal or metalloid to those atoms.", "Electrons between the atoms, as in an electride, count as an atom's unless the density has a maximum there.", "The values leave out spin–orbit coupling.", "The remaining notes are on the crystal's structure and ground state.", "r²SCAN puts the magnetic metals Cr, Fe and Co too low in energy beside many of their compounds, so one that has been made can seem unstable, most of all where that element is among its competing phases.", "r²SCAN can give a metal moments that are too large, or that the real one lacks, and can choose the wrong order."], "structure": {"cell": {"a": 4.418, "c": 6.367}, "sites": [["Zr", "2g", 0, 0.5, 0.2561], ["Cr", "1a", 0, 0, 0], ["Co", "1c", 0.5, 0.5, 0.5], ["Ir", "1b", 0.5, 0.5, 0], ["Ir", "1d", 0, 0, 0.5], ["Al", "2g", 0, 0.5, 0.7391]], "relaxed_in": "r²SCAN", "starting_structure": "a calculated one from the Open Quantum Materials Database"}, "values": {"mean_charges_e": {"Zr": 1.57, "Cr": 0.23, "Co": -0.54, "Ir": -2.95, "Al": 1.54}, "charges_of_unlike_sites_e": {"Ir1": -2.89, "Ir2": -3.01}, "mean_basin_volumes_Å3": {"Zr": 12.5, "Cr": 13.7, "Co": 14.8, "Ir": 27.6, "Al": 7.9}}, "ground_state": {"method": "r²SCAN", "program": "our DFT code", "energy_above_hull_meV_per_atom": 45, "magnetic_order": "ferrimagnetic"}, "run_times": {"this_property": ["Our DFT code, r²SCAN single point with Bader charges (8 atoms, 720 k-points, spin-polarised): 1.8 min on 4 vCPUs (AMD EPYC)."]}}